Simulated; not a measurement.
{"formula": "C6H6N4O8", "space_group": "P-1", "property": "band gap", "method": {"name": "HSE06, without phonons or spin–orbit coupling, but for the values that name the coupling", "program": "dft", "known_error": "In our tests on crystals of molecules or rare-gas atoms, HSE06's gap was 2 to 4.6 eV narrower than our G₀W₀'s and 3.8 narrower than one measured band gap, though 0.3 above one edge of absorption."}, "notes": ["Coordinates of k are in the reciprocal axes of the conventional cell."], "structure": {"cell": {"a": 6.715, "b": 7.595, "c": 8.58, "alpha": 81.52, "beta": 75.09, "gamma": 79.06}, "sites": [["C", "2i", 0.0466, 0.2728, 0.3494], ["C", "2i", 0.078, 0.54, 0.6991], ["C", "2i", 0.1634, 0.8785, 0.7687], ["C", "2i", 0.268, 0.6776, 0.4752], ["C", "2i", 0.2876, 0.6932, 0.8179], ["C", "2i", 0.4028, 0.7759, 0.5513], ["H", "2i", -0.0149, 0.432, 0.7279], ["H", "2i", 0.1476, 0.977, 0.852], ["H", "2i", 0.2076, 0.2788, 0.3464], ["H", "2i", 0.3394, 0.6907, 0.9279], ["H", "2i", 0.3406, 0.6615, 0.3481], ["H", "2i", 0.4589, 0.1904, 0.5378], ["O", "2i", 0.0629, 0.7725, 0.4886], ["O", "2i", 0.182, 0.8884, 0.1346], ["O", "2i", 0.1991, 0.2514, 0.8766], ["O", "2i", 0.2391, 0.5055, 0.5588], ["O", "2i", 0.2856, 0.9347, 0.6151], ["O", "2i", 0.325, 0.3944, 0.021], ["O", "2i", 0.364, 0.0143, 0.2493], ["O", "2i", 0.463, 0.6679, 0.6862], ["N", "2i", 0.0406, 0.1463, 0.2413], ["N", "2i", 0.1594, 0.553, 0.8376], ["N", "2i", 0.2056, 0.0065, 0.208], ["N", "2i", 0.2362, 0.3874, 0.9151]], "relaxed_in": "r²SCAN+rVV10", "starting_structure": "a measured one from the Crystallography Open Database"}, "values": {"band_gap_eV": 4.55, "gap_type": "indirect", "valence_top_at": "zone-boundary point k = (0.5, 0, 0.5)", "conduction_bottom_at": "zone-boundary point k = (0, 0.5, 0)", "least_direct_gap_eV": 4.63, "least_direct_gap_at": "zone-boundary point k = (0, 0.5, 0)", "band_gap_with_spin_orbit_eV": 4.55}, "ground_state": {"method": "r²SCAN+rVV10", "program": "dft", "energy_above_hull_meV_per_atom": 562, "band_gap_eV": 3.29, "magnetic_order": "none"}, "notes_on_the_results": {"notes": ["Spin–orbit coupling doesn't change the gap in r²SCAN on this structure, and so is taken not to change HSE06's."]}, "run_times": {"this_property": ["HSE06 single point with band energies (48 atoms, 18 k-points, bands at 7 k-points): 25 s on 16 vCPUs (AMD EPYC).", "r²SCAN single point, 2 runs (48 atoms): 8 s (36 k-points) and 22 s (100 k-points) on 16 vCPUs.", "r²SCAN single point with band energies, 3 runs (48 atoms, 36 k-points): from 19 s (bands at 30 k-points) to 37 s (bands at 106 k-points) on 16 vCPUs (Intel Xeon), summing to 78 s.", "r²SCAN+SOC single point with band energies (48 atoms, 36 k-points, with a search for the band edges over many further k-points): 40 s on 16 vCPUs (Intel Xeon).", "Together these used 46 vCPU-minutes.", "Of these, the runs added for a study of the band edges with spin–orbit coupling (methods run: r²SCAN, r²SCAN+SOC) used 39 vCPU-minutes.", "A calculation may also rest on runs that weren't added for it."]}}